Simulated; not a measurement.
{"formula": "Ba2RhGa3", "space_group": "P6_3/mmc", "property": "orbital make-up of the electronic states", "method": {"name": "r²SCAN, with Löwdin's projections of the states", "program": "our DFT code", "known_error": "In our tests on 61 crystals, our DFT code and VASP agreed within 0.05 eV on a centre and 1 point on a share nine times in ten, but another choice of orbitals often changes a share by 10 to 60% of itself, and typically moves a centre by 0.1 eV, or by 0.3 for an early metal's d and 0.7 for a metal's p."}, "notes": ["Our DFT code projects the states on free atoms' orbitals, made orthogonal by Löwdin's method, and our own script averages over energy, so counts and shares are approximate.", "A shell's centre is the mean energy of the middle 80% of its filled states, over all its element's atoms, and its marks are the means around their 10% and 90% points. Its count includes its share of the bonds, so a formally empty shell has one too.", "Energies are from the Fermi level, and states are counted down to −12 eV, or −17 for Ba 5p, Ga 4s and Ga 4p. A shell may have gaps between its marks, so its centre is a mean and needn't be a level. Weight in a distant band can pull a mark far out, and the centre too.", "Densities of states are of both spins, and are converged to about 5%, except beside narrow peaks and in dips. Those at the Fermi level are averaged over about 0.1 eV, so beside a steep edge they take in its tail.", "The rest of the states lies in shells that aren't named, such as most elements' outer s, or in no orbital, as between the atoms. Most metals' empty p shells aren't projected on, so their neighbours' counts and shares take in part of that weight.", "The empty d shell of Ba is projected on for the shares, and not for the counts.", "The d shell of Ba is wide enough to take in part of the neighbours' states, so its weight at the Fermi level can be too high.", "These states are calculated without spin–orbit coupling, which would split Ba 5p."], "values": {"filled_shells": {"Ba 5p": {"electrons_per_atom": 5.9, "centre_eV": -13.84, "lower_mark_eV": -14.4, "upper_mark_eV": -13.0}, "Rh 4d": {"electrons_per_atom": 8.5, "centre_eV": -2.09, "lower_mark_eV": -3.6, "upper_mark_eV": -1.0}, "Ga 4s": {"electrons_per_atom": 1.3, "centre_eV": -5.87, "lower_mark_eV": -8.7, "upper_mark_eV": -2.4}, "Ga 4p": {"electrons_per_atom": 2.4, "centre_eV": -2.29, "lower_mark_eV": -8.0, "upper_mark_eV": -0.3}}, "states_at_the_fermi_level_per_eV_per_atom": 0.61, "mean_states_per_eV_per_atom_in_ranges_from_the_fermi_level": {"−1.5 to 0 eV": 0.56, "−0.3 to 0 eV": 0.62, "0 to 0.3 eV": 0.6, "0 to 1.5 eV": 0.46}, "shares_at_the_fermi_level_percent": {"Ga 4p": 44, "Ba 5d": 31, "Rh 4d": 15, "Ga 4s": 4, "the rest": 6}, "states_at_the_fermi_level_per_eV_per_atom_of_its_element": {"Ba 5d": 0.56, "Rh 4d": 0.55, "Ga 4s": 0.052, "Ga 4p": 0.54}}, "structure": {"cell": {"a": 6.231, "c": 8.752}, "sites": [["Ba", "4f", "1/3", "2/3", 0.0432], ["Rh", "2a", 0, 0, 0], ["Ga", "6h", 0.8606, 0.7212, 0.25]], "relaxed_in": "r²SCAN", "starting_structure": "a calculated one from the Alexandria database"}, "ground_state": {"method": "r²SCAN", "program": "our DFT code", "energy_above_hull_meV_per_atom": 90, "magnetic_order": "none"}, "notes_on_the_results": {"notes": ["Within 1.5 eV of the Fermi level the density of states, per eV and atom and averaged over about 0.1 eV, is highest (0.81) at the lower end of that range. Within 1.5 eV of the Fermi level it is lowest (0.22) at +1.40 eV."]}, "run_times": {"this_property": ["Our DFT code, r²SCAN single point with density of states, 2 runs (12 atoms, 196 k-points, 1,152-point k-mesh for the density of states): 21 to 22 s each on 16 vCPUs (AMD EPYC).", "Of these, the runs added for the analysis of the shells (methods run: r²SCAN) used 5.6 vCPU-minutes.", "Of these, the runs added for the analysis of the Fermi level (methods run: r²SCAN) used 5.9 vCPU-minutes.", "A calculation may also rest on runs that weren't added for it."]}}